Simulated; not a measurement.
{"material": "amorphous Ga₀.₈Hf₀.₂O₁.₆ on 4H-SiC", "family": "amorphous insulators on GaN and silicon carbide", "design": {"channel": "4H-SiC", "host": "Ga", "guest": "Hf", "share": 0.2, "nitrogen": 0}, "what": "one cell of amorphous Ga₀.₈Hf₀.₂O₁.₆", "formula": "Ga36Hf9O72", "method": "Quenched from the melt with the learned potential PET-MAD, which also gave the vibrations, and relaxed with its cell in r²SCAN (our DFT code). The gap with vibrations is from one snapshot, so its difference from the gap at rest is noisy. A gap is at Γ. It passes over one filled level for every 20 anions, and up to as many empty ones that are spread over fewer than ten atoms. The optical permittivity is from r²SCAN in VASP.", "check_against_measurements": {"summary": "Barriers for holes were compared with 18 photoemission values from three groups, mostly of simple oxides on GaN. A change of insulator within one group's values was 0.63 eV off, against 1.03 eV for predicting no change, but among the metal oxides alone it was hardly better than predicting no change. Barriers for electrons failed the same check (1.6 eV off, no better than no change), and oxynitrides, the interface's own dipole and the other properties are unchecked.", "properties": {"barrier for holes": {"bar": "missed, with an error in a change of 0.63 eV, where 0.5 was allowed and predicting no change gives 1.03", "least_change_taken_as_resolved": "0.65 eV"}}, "failed": {"barrier for electrons": "an error in a change of 1.63 eV, against a bar of 0.50 and 1.60 for predicting no change"}}, "known_limit": "Against 12 measured cases on GaN and SiC, ten of this method's conduction edges were within about 0.8 eV, as often high as low. MgO's was about 3 eV too low, and that of an oxide of Al and Ti 1.5 eV too high. So a change in the barrier for electrons between insulators was no better than predicting none.", "caveats": ["By our own rule, a cell is partly crystallised if its cations' strongest Bragg peak is over half a perfect crystal's. Glassy ones have 0.15 to 0.4 of it, and some lie between.", "The hybrid's gaps of these glasses can miss those of real films by about 2 eV either way. Silica's is 9.9 eV against a measured 8.9 (Afanas'ev and Stesmans, 2000), and MgO's barriers on GaN are 2.3 eV for holes and 0.1 for electrons, against a measured 1.2 and 2.8 (Supardan and colleagues, 2019)."], "quench_ps": 14.7, "partly_crystallised": false, "density_g_cm3": 6.16, "optical_permittivity_zz": 3.647, "gap_ev": {"r2scan": 3.143, "hse06": 4.254, "dielectric_dependent_pbe0": 5.233, "dielectric_dependent_pbe0_with_vibrations": 5.027}, "cations": {"Ga": {"anions_around": 4.583, "median_bond_angstrom": 1.89}, "Hf": {"anions_around": 6.556, "median_bond_angstrom": 2.121}}, "largest_force_left_ev_angstrom": 0.025, "structure_from_learned_potential": {"lattice_angstrom": [[11.245, 0.0, 0.0], [0.0, 11.245, 0.0], [0.0, 0.0, 11.245]], "sites_fractional": [["O", 0.422, 0.2311, 0.4451], ["Ga", 0.2751, 0.2033, 0.7244], ["O", 0.6435, 0.6835, 0.6881], ["O", 0.6336, 0.9437, 0.0782], ["Ga", 0.4567, 0.647, 0.2033], ["O", 0.4865, 0.7884, 0.4581], ["Ga", 0.6968, 0.5521, 0.0627], ["O", 0.1016, 0.4657, 0.9798], ["O", 0.9601, 0.1074, 0.1989], ["Ga", 0.249, 0.2565, 0.2381], ["O", 0.3467, 0.9208, 0.3422], ["O", 0.227, 0.0309, 0.5414], ["O", 0.9091, 0.5943, 0.9813], ["O", 0.9394, 0.069, 0.4852], ["O", 0.5321, 0.8268, 0.8339], ["O", 0.2172, 0.6314, 0.8423], ["O", 0.348, 0.7494, 0.9778], ["O", 0.091, 0.9147, 0.2433], ["Ga", 0.5327, 0.1099, 0.7994], ["Ga", 0.7754, 0.5873, 0.6338], ["O", 0.0205, 0.748, 0.8596], ["O", 0.7066, 0.7102, 0.0261], ["O", 0.2573, 0.9353, 0.8403], ["O", 0.1162, 0.6007, 0.6369], ["O", 0.8657, 0.2972, 0.8767], ["Ga", 0.7819, 0.3438, 0.2247], ["Hf", 0.9869, 0.5091, 0.1152], ["O", 0.1072, 0.967, 0.0007], ["Ga", 0.3254, 0.5788, 0.9729], ["Ga", 0.5977, 0.3337, 0.6376], ["O", 0.7297, 0.0736, 0.3838], ["Ga", 0.288, 0.9598, 0.6857], ["O", 0.3595, 0.3764, 0.2616], ["Ga", 0.2386, 0.9777, 0.2286], ["Ga", 0.7308, 0.8266, 0.1418], ["O", 0.6426, 0.015, 0.7079], ["O", 0.3957, 0.0887, 0.692], ["Ga", 0.9826, 0.9755, 0.1061], ["O", 0.1004, 0.271, 0.4939], ["Hf", 0.0359, 0.5588, 0.8336], ["O", 0.5118, 0.0289, 0.4621], ["O", 0.6992, 0.6233, 0.4704], ["O", 0.8713, 0.1125, 0.7169], ["Ga", 0.0746, 0.7511, 0.2566], ["O", 0.8706, 0.2869, 0.3548], ["Ga", 0.3529, 0.08, 0.4435], ["O", 0.7535, 0.219, 0.1191], ["Ga", 0.1956, 0.3153, 0.9714], ["O", 0.2861, 0.1984, 0.8819], ["Ga", 0.4978, 0.3865, 0.9184], ["Ga", 0.8803, 0.1185, 0.3347], ["O", 0.1365, 0.3734, 0.2697], ["O", 0.4936, 0.8016, 0.1821], ["O", 0.4156, 0.6319, 0.6588], ["O", 0.1098, 0.7268, 0.0932], ["Ga", 0.9119, 0.2161, 0.0318], ["Ga", 0.9949, 0.2341, 0.7884], ["O", 0.3302, 0.4139, 0.9565], ["O", 0.4716, 0.0518, 0.9453], ["O", 0.0616, 0.2164, 0.9398], ["O", 0.955, 0.744, 0.3786], ["O", 0.2703, 0.8134, 0.6086], ["Ga", 0.5125, 0.6703, 0.7914], ["Hf", 0.2415, 0.5284, 0.3023], ["O", 0.2819, 0.3446, 0.6502], ["O", 0.5111, 0.4378, 0.5439], ["O", 0.5152, 0.2891, 0.0581], ["Hf", 0.7646, 0.0639, 0.5732], ["O", 0.426, 0.59, 0.3566], ["O", 0.3145, 0.5875, 0.1442], ["Ga", 0.1287, 0.4152, 0.5922], ["Ga", 0.5086, 0.3765, 0.199], ["Ga", 0.3182, 0.7981, 0.4477], ["O", 0.7092, 0.8278, 0.3065], ["O", 0.9437, 0.3428, 0.1308], ["O", 0.5368, 0.086, 0.2403], ["O", 0.5558, 0.5286, 0.1498], ["O", 0.6562, 0.2108, 0.5503], ["O", 0.7196, 0.4323, 0.674], ["Ga", 0.2396, 0.0691, 0.9732], ["Ga", 0.7998, 0.04, 0.8515], ["Ga", 0.7986, 0.7666, 0.4471], ["Hf", 0.548, 0.9219, 0.3248], ["O", 0.8859, 0.0583, 0.9869], ["O", 0.7929, 0.869, 0.8372], ["O", 0.8853, 0.6954, 0.5825], ["Hf", 0.4682, 0.8823, 0.0045], ["O", 0.4788, 0.5596, 0.8995], ["O", 0.6726, 0.134, 0.8991], ["O", 0.2031, 0.7045, 0.3785], ["O", 0.0023, 0.4786, 0.4843], ["O", 0.2442, 0.118, 0.3188], ["O", 0.7425, 0.8832, 0.5583], ["O", 0.8009, 0.505, 0.1818], ["Ga", 0.083, 0.1173, 0.546], ["Ga", 0.8699, 0.758, 0.9423], ["Ga", 0.6733, 0.8497, 0.7213], ["Ga", 0.0153, 0.6415, 0.4988], ["O", 0.8886, 0.8374, 0.0952], ["O", 0.6687, 0.4449, 0.9415], ["O", 0.2283, 0.2019, 0.0915], ["O", 0.0529, 0.3925, 0.7398], ["O", 0.068, 0.5778, 0.2584], ["O", 0.8659, 0.5568, 0.7728], ["O", 0.3192, 0.9657, 0.087], ["Ga", 0.2582, 0.6648, 0.6839], ["Ga", 0.3674, 0.3673, 0.5101], ["O", 0.6255, 0.3215, 0.3007], ["O", 0.2496, 0.4733, 0.474], ["Ga", 0.7822, 0.4229, 0.8284], ["Hf", 0.5272, 0.6193, 0.5044], ["Ga", 0.0158, 0.3536, 0.379], ["Ga", 0.5856, 0.1798, 0.3914], ["Hf", 0.6081, 0.1302, 0.0688], ["Hf", 0.1688, 0.8039, 0.9498], ["O", 0.5228, 0.2869, 0.7794], ["O", 0.1147, 0.147, 0.7049]]}, "structure_after_r2scan": {"lattice_angstrom": [[11.226, -0.129, 0.083], [-0.129, 11.343, 0.008], [0.083, 0.008, 11.156]], "sites_fractional": [["O", 0.4225, 0.2294, 0.4487], ["Ga", 0.2703, 0.195, 0.7189], ["O", 0.6442, 0.6842, 0.6891], ["O", 0.6315, 0.9483, 0.0918], ["Ga", 0.4568, 0.6445, 0.2033], ["O", 0.493, 0.7876, 0.4514], ["Ga", 0.6997, 0.5563, 0.0617], ["O", 0.1003, 0.4737, 0.9783], ["O", 0.9632, 0.1103, 0.195], ["Ga", 0.2491, 0.2537, 0.2399], ["O", 0.348, 0.925, 0.3448], ["O", 0.2247, 0.0369, 0.5488], ["O", 0.9028, 0.5996, 0.98], ["O", 0.9349, 0.0678, 0.4809], ["O", 0.5359, 0.8243, 0.8389], ["O", 0.2192, 0.634, 0.8414], ["O", 0.3479, 0.746, 0.9836], ["O", 0.0895, 0.9126, 0.2423], ["Ga", 0.5313, 0.1077, 0.8001], ["Ga", 0.7731, 0.5875, 0.6342], ["O", 0.0239, 0.7508, 0.8581], ["O", 0.7035, 0.7146, 0.0265], ["O", 0.2664, 0.9265, 0.8385], ["O", 0.1134, 0.606, 0.6381], ["O", 0.8598, 0.2957, 0.8759], ["Ga", 0.7821, 0.3472, 0.2248], ["Hf", 0.9858, 0.5178, 0.1125], ["O", 0.1174, 0.9687, 0.9992], ["Ga", 0.3221, 0.5756, 0.9718], ["Ga", 0.5949, 0.3333, 0.635], ["O", 0.7245, 0.0706, 0.3774], ["Ga", 0.2931, 0.9557, 0.6825], ["O", 0.3604, 0.3744, 0.2676], ["Ga", 0.2377, 0.9777, 0.2333], ["Ga", 0.7329, 0.8299, 0.1413], ["O", 0.6362, 0.0121, 0.7051], ["O", 0.3966, 0.0876, 0.6926], ["Ga", 0.9882, 0.9799, 0.1009], ["O", 0.0931, 0.2695, 0.4947], ["Hf", 0.0364, 0.5614, 0.8309], ["O", 0.5122, 0.0282, 0.4633], ["O", 0.7005, 0.6239, 0.4697], ["O", 0.8639, 0.115, 0.7127], ["Ga", 0.0786, 0.7487, 0.2585], ["O", 0.8666, 0.2845, 0.3547], ["Ga", 0.3532, 0.078, 0.4441], ["O", 0.753, 0.2182, 0.1212], ["Ga", 0.1991, 0.3085, 0.9722], ["O", 0.2833, 0.1944, 0.8775], ["Ga", 0.4978, 0.3877, 0.918], ["Ga", 0.8776, 0.1189, 0.3307], ["O", 0.1379, 0.3683, 0.2712], ["O", 0.4944, 0.7985, 0.1853], ["O", 0.4155, 0.6353, 0.6579], ["O", 0.103, 0.7213, 0.0935], ["Ga", 0.912, 0.2189, 0.0367], ["Ga", 0.993, 0.2404, 0.7904], ["O", 0.3283, 0.4112, 0.9566], ["O", 0.4624, 0.0499, 0.9486], ["O", 0.058, 0.2295, 0.9433], ["O", 0.9577, 0.7391, 0.3789], ["O", 0.2754, 0.8137, 0.6015], ["Ga", 0.5118, 0.6706, 0.792], ["Hf", 0.2401, 0.5244, 0.3028], ["O", 0.2798, 0.3367, 0.6474], ["O", 0.51, 0.4394, 0.5444], ["O", 0.5145, 0.291, 0.0583], ["Hf", 0.7589, 0.0645, 0.5711], ["O", 0.4255, 0.5884, 0.3581], ["O", 0.3147, 0.5815, 0.1438], ["Ga", 0.1283, 0.4105, 0.5905], ["Ga", 0.509, 0.3786, 0.2006], ["Ga", 0.3259, 0.7946, 0.4405], ["O", 0.7147, 0.8293, 0.3073], ["O", 0.9411, 0.3502, 0.1324], ["O", 0.5305, 0.0935, 0.2425], ["O", 0.5563, 0.5292, 0.1495], ["O", 0.6565, 0.2131, 0.5477], ["O", 0.7154, 0.4336, 0.6739], ["Ga", 0.2653, 0.0629, 0.9745], ["Ga", 0.8017, 0.0411, 0.852], ["Ga", 0.8012, 0.7677, 0.4472], ["Hf", 0.5565, 0.9269, 0.3234], ["O", 0.8922, 0.0627, 0.9832], ["O", 0.7953, 0.8719, 0.8349], ["O", 0.884, 0.6978, 0.5844], ["Hf", 0.4705, 0.8767, 0.0099], ["O", 0.4765, 0.5577, 0.8979], ["O", 0.6696, 0.1239, 0.9022], ["O", 0.2091, 0.7034, 0.3707], ["O", 0.0021, 0.4762, 0.4862], ["O", 0.2416, 0.1168, 0.3227], ["O", 0.7432, 0.8836, 0.5573], ["O", 0.7994, 0.5082, 0.1823], ["Ga", 0.0766, 0.1162, 0.5472], ["Ga", 0.8714, 0.762, 0.9387], ["Ga", 0.6744, 0.8505, 0.7212], ["Ga", 0.0119, 0.638, 0.5023], ["O", 0.8891, 0.8444, 0.0886], ["O", 0.668, 0.4485, 0.9412], ["O", 0.2378, 0.1961, 0.0917], ["O", 0.0532, 0.3955, 0.7398], ["O", 0.0687, 0.5723, 0.2607], ["O", 0.8677, 0.554, 0.7694], ["O", 0.3231, 0.9561, 0.0939], ["Ga", 0.2579, 0.6685, 0.6809], ["Ga", 0.3669, 0.367, 0.5072], ["O", 0.6254, 0.3239, 0.3003], ["O", 0.2499, 0.4739, 0.4781], ["Ga", 0.7812, 0.4214, 0.8268], ["Hf", 0.5284, 0.6199, 0.5039], ["Ga", 0.0121, 0.3528, 0.3789], ["Ga", 0.5836, 0.1823, 0.3914], ["Hf", 0.6036, 0.1347, 0.0728], ["Hf", 0.1708, 0.8038, 0.9512], ["O", 0.5255, 0.2846, 0.782], ["O", 0.1053, 0.1484, 0.7071]]}, "run_times": ["r²SCAN and HSE06 on the channel's crystal in our DFT code (8 atoms): 8 s on 16 vCPUs (Intel Xeon).", "melt, quench and vibrations of the glass with PET-MAD, 6 runs (117 atoms): 2,492 to 3,789 s each on 4 vCPUs (AMD EPYC).", "r²SCAN relaxation of the glass in our DFT code, 6 runs (117 atoms): 137 to 521 s each on 16 vCPUs (AMD EPYC, Intel Xeon).", "levels of the glass in our DFT code, once with HSE06 and twice with dielectric-dependent PBE0, 6 runs (117 atoms): 489 to 868 s each on 16 vCPUs (AMD EPYC).", "melt and quench of the insulator on the channel with PET-MAD, 10 runs (284 atoms): 675 to 10,077 s each on 16 vCPUs (AMD EPYC, Intel Xeon).", "r²SCAN relaxation of the stack in our DFT code, 10 runs (380 atoms): 184 to 358 s each on 16 vCPUs (AMD EPYC, Intel Xeon)."]}